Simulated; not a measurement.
{"series": "Conductors on both sides of about 7.5 Si atoms per nm²", "what_changes": "the conductor", "about": "These values are gathered from the members' own records, and the series may have further members that aren't given here. A pair of members is compared in the methods that have both. The methods disagree on it if two put it in opposite orders, each by more than any stated margin, and it's otherwise too close to tell if one is within that margin. Signs are counted likewise. A percentage is null where the mean size is within the margin. Agreement between methods doesn't show that they're right.", "quantities": [{"quantity": "the specific resistance at 300 K, in fΩ m²", "methods_and_checks": [{"for": ["Cu(111)", "Al-terminated CuAl2(110)", "Al3Sc(111)", "Ir(111)", "Mo(110)", "NiAl(110)", "Rh(111)", "Ru(0001)", "RuAl(110)", "W(110)"], "about": "Landauer transmission at zero bias between perfect leads, by plane-wave DFT, with every method on one structure. The value is 1/G − (1/G₁ + 1/G₂)/2, where G₁ and G₂ are the ballistic conductances of the two leads alone. A join with foreign atoms is in the lowest form that was found with the conductors' faces free to rearrange, and not as a process would leave it. Leads of one conductor are aligned or twinned, so their clean join has no ordinary grain boundary and little or no resistance, whereas two conductors' has its own. Its values can differ twofold between nearly tied forms, or between repeats. This method missed its lab check. On sharp joins of 27 pairs of elemental metals, the main method differed from the resistances measured in cold, mostly sputtered multilayers by a factor of 1.8 on average, with 16 too high, and several off by over threefold. A magnet counted by a quarter of the sum of its two spins' resistances. Without the 4 pairs that mix most in those samples the mean factor was 1.6. Where two pairs' measurements differ by over 75%, it ordered them rightly 83% of the time. Through a layer of h-BN it was many orders of magnitude under the one measurement, whose transferred sheet may not have been in clean contact. We found no usable measurement for a conducting liner, a residue or a compound's join."}, {"for": ["Co(0001)"], "about": "Landauer transmission at zero bias between perfect leads, by plane-wave DFT, with every method on one structure. The value is 1/G − (1/G₁ + 1/G₂)/2, where G₁ and G₂ are the ballistic conductances of the two leads alone. In a magnet each spin's resistance is found alone, and the two are combined in parallel. A join with foreign atoms is in the lowest form that was found with the conductors' faces free to rearrange, and not as a process would leave it. Leads of one conductor are aligned or twinned, so their clean join has no ordinary grain boundary and little or no resistance, whereas two conductors' has its own. Its values can differ twofold between nearly tied forms, or between repeats. This method missed its lab check. On sharp joins of 27 pairs of elemental metals, the main method differed from the resistances measured in cold, mostly sputtered multilayers by a factor of 1.8 on average, with 16 too high, and several off by over threefold. A magnet counted by a quarter of the sum of its two spins' resistances. Without the 4 pairs that mix most in those samples the mean factor was 1.6. Where two pairs' measurements differ by over 75%, it ordered them rightly 83% of the time. Through a layer of h-BN it was many orders of magnitude under the one measurement, whose transferred sheet may not have been in clean contact. We found no usable measurement for a conducting liner, a residue or a compound's join."}], "members": [{"member": "Cu(111)", "note": "It has 7.5 per nm². From the bottom up, the repeat's layers of atoms around the Si are 12 Cu / 12 Cu / 11 Cu + 1 Si / 8 Cu + 4 Si / 12 Cu / 12 Cu, with 2.1, 2.1, 2.1, 2.1 and 2.1 Å between their mean heights. The plane there that the fewest bonds between the leads' atoms cross has 61% as many as in the lower crystal, counting a bond as fading from 2.6 to 2.91 Å. Other forms, in r²SCAN: 0.29 (0.01 J/m² higher) and 0.248 (0.02 J/m² higher).", "r²SCAN": 0.29, "PBEsol": 0.276, "LAK": 0.309}, {"member": "Al-terminated CuAl2(110)", "note": "It has 8.2 per nm². The given form has 12 more of the conductor's atoms than two perfect faces. That takes diffusion, so a real interface needn't reach it. From the bottom up, the repeat's layers of atoms around the Si are 6 Al / 3 Al / 6 Cu / 3 Al / 4 Al + 2 Si / 4 Cu + 2 Al + 2 Si (over 0.7 Å) / 2 Al + 1 Si / 6 Al / 3 Al / 6 Cu / 3 Al, with 1.3, 0.8, 0.8, 1.3, 1.8, 1.1, 1.3, 1.3, 0.8 and 0.7 Å between their mean heights. Those foreign atoms have 1 bond to each other. The plane there that the fewest bonds between the leads' atoms cross has 59% as many as in the lower crystal, counting a bond as fading from 2.63 to 2.94 Å. Other forms, in r²SCAN: 0.459 (0.00 J/m² higher) and 0.449 (0.02 J/m² higher).", "r²SCAN": 0.477, "PBEsol": 0.431, "LAK": 0.501}, {"member": "Al3Sc(111)", "note": "It has 8.1 per nm². From the bottom up, the repeat's layers of atoms around the Si are 9 Al + 3 Sc / 7 Si + 3 Al + 1 Sc / 9 Al + 3 Sc, with 2.2 and 2.2 Å between their mean heights. Those foreign atoms have 5 bonds to each other. The plane there that the fewest bonds between the leads' atoms cross has 33% as many as in the lower crystal, counting a bond as fading from 2.98 to 3.32 Å. Other forms, in r²SCAN: 0.957 (0.01 J/m² higher) and 1 (0.02 J/m² higher).", "r²SCAN": 0.981, "PBEsol": 0.987, "LAK": 0.989}, {"member": "Co(0001)"}, {"member": "Ir(111)", "note": "It has 6.9 per nm². From the bottom up, the repeat's layers of atoms around the Si are 9 Ir / 5 Ir + 4 Si / 9 Ir, with 2.1 and 2.1 Å between their mean heights. The plane there that the fewest bonds between the leads' atoms cross has 56% as many as in the lower crystal, counting a bond as fading from 2.8 to 3.13 Å. Other forms, in r²SCAN: 0.792 (0.03 J/m² higher) and 0.791 (0.03 J/m² higher).", "r²SCAN": 0.639, "PBEsol": 0.623, "LAK": 0.669, "PBEsol+SOC": 0.679}, {"member": "Mo(110)", "note": "It has 7.1 per nm². From the bottom up, the repeat's layers of atoms around the Si are 8 Mo / 7 Mo + 1 Si / 6 Mo + 2 Si / 7 Mo + 1 Si / 8 Mo, with 2.2, 2.2, 2.2 and 2.2 Å between their mean heights. The plane there that the fewest bonds between the leads' atoms cross has 65% as many as in the lower crystal, counting a bond as fading from 2.81 to 3.14 Å.", "r²SCAN": 1.2, "PBEsol": 1.12, "LAK": 1.3}, {"member": "NiAl(110)", "note": "It has 6.9 per nm². From the bottom up, the repeat's layers of atoms around the Si are 5 Al + 5 Ni / 5 Al + 3 Ni / 4 Si + 3 Ni + 1 Al / 5 Al + 5 Ni / 5 Al + 5 Ni, with 2.0, 1.9, 1.9 and 2.0 Å between their mean heights. The plane there that the fewest bonds between the leads' atoms cross has 41% as many as in the lower crystal, counting a bond as fading from 2.55 to 2.85 Å. Other forms, in r²SCAN: 0.649 (0.02 J/m² higher) and 0.593 (0.07 J/m² higher).", "r²SCAN": 0.638, "PBEsol": 0.594, "LAK": 0.677}, {"member": "Rh(111)", "note": "It has 7.1 per nm². From the bottom up, the repeat's layers of atoms around the Si are 9 Rh / 5 Rh + 4 Si / 9 Rh, with 2.1 and 2.1 Å between their mean heights. The plane there that the fewest bonds between the leads' atoms cross has 56% as many as in the lower crystal, counting a bond as fading from 2.77 to 3.09 Å. Other forms, in r²SCAN: 0.591 (0.03 J/m² higher) and 0.591 (0.03 J/m² higher).", "r²SCAN": 0.495, "PBEsol": 0.492, "LAK": 0.496}, {"member": "Ru(0001)", "note": "It has 7.0 per nm². From the bottom up, the repeat's layers of atoms around the Si are 9 Ru / 9 Ru / 8 Ru + 1 Si / 6 Ru + 3 Si / 9 Ru / 9 Ru, with 2.1, 2.1, 2.1, 2.1 and 2.1 Å between their mean heights. The plane there that the fewest bonds between the leads' atoms cross has 56% as many as in the lower crystal, counting a bond as fading from 2.72 to 3.04 Å. Other forms, in r²SCAN: 0.721 (0.04 J/m² higher) and 0.652 (0.08 J/m² higher).", "r²SCAN": 0.756, "PBEsol": 0.756, "LAK": 0.762}, {"member": "RuAl(110)", "note": "It has 7.9 per nm². From the bottom up, the repeat's layers of atoms around the Si are 5 Al + 5 Ru / 5 Al + 5 Ru / 5 Si + 2 Al + 2 Ru / 5 Al + 5 Ru / 5 Al + 5 Ru, with 2.1, 2.0, 2.0 and 2.1 Å between their mean heights. The plane there that the fewest bonds between the leads' atoms cross has 54% as many as in the lower crystal, counting a bond as fading from 2.66 to 2.97 Å. Other forms, in r²SCAN: 1.46 (0.02 J/m² higher) and 1.54 (0.13 J/m² higher).", "r²SCAN": 1.66, "PBEsol": 1.64, "LAK": 1.69}, {"member": "W(110)", "note": "It has 7.0 per nm². From the bottom up, the repeat's layers of atoms around the Si are 8 W / 6 W + 2 Si / 6 W + 2 Si / 8 W, with 2.2, 2.2 and 2.2 Å between their mean heights. The plane there that the fewest bonds between the leads' atoms cross has 67% as many as in the lower crystal, counting a bond as fading from 2.83 to 3.16 Å. Other forms, in r²SCAN: 1.49 (0.03 J/m² higher)."}]}, {"quantity": "the least work of separation that was found, with the foreign atoms free to take either face, in J/m²", "methods_and_checks": ["Plane-wave DFT, at 0 K, with the other methods as single points. A join with foreign atoms is in the lowest form that was found with the conductors' faces free to rearrange, and not as a process would leave it. Leads of one conductor are aligned or twinned, so their clean join has no ordinary grain boundary and little or no resistance, whereas two conductors' has its own. Its values can differ twofold between nearly tied forms, or between repeats. The work of separation is the least that was found for a cut at the join, with the foreign atoms free to take any place on either face, so a fast crack may need more. The leads' atoms only relax after each such move, though that can rebuild a face. None comes from or goes to the bulk on parting, so the faces keep any vacancies of the join. Works of adhesion missed our lab check, on 12 similar pairs, nearly all with Cu. Clean cells at 0 K differed from the measurements, most of which were made hot, by 99% of their size on average (10 too high)."], "members": [{"member": "Cu(111)", "note": "It has 7.5 per nm². From the bottom up, the repeat's layers of atoms around the Si are 12 Cu / 12 Cu / 11 Cu + 1 Si / 8 Cu + 4 Si / 12 Cu / 12 Cu, with 2.1, 2.1, 2.1, 2.1 and 2.1 Å between their mean heights. The plane there that the fewest bonds between the leads' atoms cross has 61% as many as in the lower crystal, counting a bond as fading from 2.6 to 2.91 Å. On parting, 8 Cu of the leads moved by over 1 Å (up to 1.5), and the work includes whatever that rebuilding gains.", "r²SCAN": 2.47, "PBEsol": 2.7, "RPBE": 1.8}, {"member": "Al-terminated CuAl2(110)", "note": "It has 8.2 per nm². The given form has 12 more of the conductor's atoms than two perfect faces. That takes diffusion, so a real interface needn't reach it. From the bottom up, the repeat's layers of atoms around the Si are 6 Al / 3 Al / 6 Cu / 3 Al / 4 Al + 2 Si / 4 Cu + 2 Al + 2 Si (over 0.7 Å) / 2 Al + 1 Si / 6 Al / 3 Al / 6 Cu / 3 Al, with 1.3, 0.8, 0.8, 1.3, 1.8, 1.1, 1.3, 1.3, 0.8 and 0.7 Å between their mean heights. Those foreign atoms have 1 bond to each other. The plane there that the fewest bonds between the leads' atoms cross has 59% as many as in the lower crystal, counting a bond as fading from 2.63 to 2.94 Å. On parting, 3 Al of the leads moved by over 1 Å (up to 2.7), and the work includes whatever that rebuilding gains.", "r²SCAN": 1.77, "PBEsol": 2.17, "RPBE": 1.49}, {"member": "Al3Sc(111)", "note": "It has 8.1 per nm². From the bottom up, the repeat's layers of atoms around the Si are 9 Al + 3 Sc / 7 Si + 3 Al + 1 Sc / 9 Al + 3 Sc, with 2.2 and 2.2 Å between their mean heights. Those foreign atoms have 5 bonds to each other. The plane there that the fewest bonds between the leads' atoms cross has 33% as many as in the lower crystal, counting a bond as fading from 2.98 to 3.32 Å. On parting, 1 Al of the leads moved by over 1 Å (up to 1.2), and the work includes whatever that rebuilding gains.", "r²SCAN": 2.34, "PBEsol": 2.59, "RPBE": 1.95}, {"member": "Co(0001)"}, {"member": "Ir(111)", "note": "It has 6.9 per nm². From the bottom up, the repeat's layers of atoms around the Si are 9 Ir / 5 Ir + 4 Si / 9 Ir, with 2.1 and 2.1 Å between their mean heights. The plane there that the fewest bonds between the leads' atoms cross has 56% as many as in the lower crystal, counting a bond as fading from 2.8 to 3.13 Å.", "r²SCAN": 4.17, "PBEsol": 4.46, "RPBE": 3.4}, {"member": "Mo(110)", "note": "It has 7.1 per nm². From the bottom up, the repeat's layers of atoms around the Si are 8 Mo / 7 Mo + 1 Si / 6 Mo + 2 Si / 7 Mo + 1 Si / 8 Mo, with 2.2, 2.2, 2.2 and 2.2 Å between their mean heights. The plane there that the fewest bonds between the leads' atoms cross has 65% as many as in the lower crystal, counting a bond as fading from 2.81 to 3.14 Å. On parting, 3 Mo of the leads moved by over 1 Å (up to 2.7), and the work includes whatever that rebuilding gains.", "r²SCAN": 4.74, "PBEsol": 5.05, "RPBE": 4.09}, {"member": "NiAl(110)", "note": "It has 6.9 per nm². From the bottom up, the repeat's layers of atoms around the Si are 5 Al + 5 Ni / 5 Al + 3 Ni / 4 Si + 3 Ni + 1 Al / 5 Al + 5 Ni / 5 Al + 5 Ni, with 2.0, 1.9, 1.9 and 2.0 Å between their mean heights. The plane there that the fewest bonds between the leads' atoms cross has 41% as many as in the lower crystal, counting a bond as fading from 2.55 to 2.85 Å. On parting, 1 Al of the leads moved by over 1 Å (up to 2.9), and the work includes whatever that rebuilding gains.", "r²SCAN": 3.3, "PBEsol": 3.41, "RPBE": 2.63}, {"member": "Rh(111)", "note": "It has 7.1 per nm². From the bottom up, the repeat's layers of atoms around the Si are 9 Rh / 5 Rh + 4 Si / 9 Rh, with 2.1 and 2.1 Å between their mean heights. The plane there that the fewest bonds between the leads' atoms cross has 56% as many as in the lower crystal, counting a bond as fading from 2.77 to 3.09 Å. On parting, 3 Rh of the leads moved by over 1 Å (up to 2.7), and the work includes whatever that rebuilding gains.", "r²SCAN": 3.95, "PBEsol": 4.34, "RPBE": 3.19}, {"member": "Ru(0001)", "note": "It has 7.0 per nm². From the bottom up, the repeat's layers of atoms around the Si are 9 Ru / 9 Ru / 8 Ru + 1 Si / 6 Ru + 3 Si / 9 Ru / 9 Ru, with 2.1, 2.1, 2.1, 2.1 and 2.1 Å between their mean heights. The plane there that the fewest bonds between the leads' atoms cross has 56% as many as in the lower crystal, counting a bond as fading from 2.72 to 3.04 Å.", "r²SCAN": 4.64, "PBEsol": 4.98, "RPBE": 3.9}, {"member": "RuAl(110)", "note": "It has 7.9 per nm². From the bottom up, the repeat's layers of atoms around the Si are 5 Al + 5 Ru / 5 Al + 5 Ru / 5 Si + 2 Al + 2 Ru / 5 Al + 5 Ru / 5 Al + 5 Ru, with 2.1, 2.0, 2.0 and 2.1 Å between their mean heights. The plane there that the fewest bonds between the leads' atoms cross has 54% as many as in the lower crystal, counting a bond as fading from 2.66 to 2.97 Å. On parting, 1 Al + 1 Ru of the leads moved by over 1 Å (up to 2.8), and the work includes whatever that rebuilding gains.", "r²SCAN": 4.16, "PBEsol": 4.33, "RPBE": 3.49}, {"member": "W(110)", "note": "It has 7.0 per nm². From the bottom up, the repeat's layers of atoms around the Si are 8 W / 6 W + 2 Si / 6 W + 2 Si / 8 W, with 2.2, 2.2 and 2.2 Å between their mean heights. The plane there that the fewest bonds between the leads' atoms cross has 67% as many as in the lower crystal, counting a bond as fading from 2.83 to 3.16 Å. On parting, 3 W of the leads moved by over 1 Å (up to 2.6), and the work includes whatever that rebuilding gains."}]}]}